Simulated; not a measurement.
{"formula": "Sr2PdPt4Sb3", "space_group": "P-4m2", "property": "Mössbauer parameters", "of": {"nucleus": "121Sb"}, "method": {"name": "r²SCAN", "program": "dft", "known_error": "In our tests its isomer shifts missed 16 measured ones by 0.5 mm/s on average, and its quadrupole couplings missed 83 measured ones of various elements, three of them Sb's, by 10% in the median."}, "notes": ["The parameters are for atoms at rest. Velocities are for the γ ray of 37.13 keV. The coupling is eQVzz, for the ground level's tabulated quadrupole moment Q of −543 mb (Stone, IAEA, INDC(NDS)-0833, 2021). A site's number counts its element's sites in the structure's order.", "The isomer shift is against InSb, from the density at the nucleus by a straight line that is fitted to the measured shifts of 16 sites. In our tests that line put InSb itself at +0.47 mm/s, and not at zero. How well it ranks similar crystals hasn't been tested.", "Spin–orbit coupling is left out, which can move the gradients at and beside Pt and Sb. In our tests it moved some heavy elements' by next to nothing, and Bi's in Bi₂Se₃ by over half."], "values": {"sites": {"Sb1": {"isomer_shift_mm_per_s": 1.04, "quadrupole_coupling_mm_per_s": 1.37, "Vzz_1e21_V_per_m2": -3.12, "asymmetry": 0, "Vzz_axis": "along c"}, "Sb2": {"isomer_shift_mm_per_s": 1.88, "quadrupole_coupling_mm_per_s": 1.47, "Vzz_1e21_V_per_m2": -3.35, "asymmetry": 0.48, "Vzz_axis": "along c (towards a neighbouring Pt)"}}, "mean_isomer_shift_mm_per_s": 1.6}, "structure": {"cell": {"a": 4.588, "c": 10.632}, "sites": [["Sr", "2g", 0, 0.5, 0.2425], ["Pd", "1a", 0, 0, 0], ["Pt", "1c", 0.5, 0.5, 0.5], ["Pt", "1d", 0, 0, 0.5], ["Pt", "2g", 0, 0.5, 0.8704], ["Sb", "1b", 0.5, 0.5, 0], ["Sb", "2g", 0, 0.5, 0.629]], "relaxed_in": "r²SCAN", "starting_structure": "a calculated one from the Alexandria database"}, "ground_state": {"method": "r²SCAN", "program": "dft", "energy_above_hull_meV_per_atom": 24, "magnetic_order": "none"}, "notes_on_the_results": {"notes": ["By Löwdin's projections, Sb1's valence shell holds 1.54 s and 3.49 p electrons, of which the p orbital along the axis of Vzz holds 1.17 electrons, and the two across it 1.16 each on average; Sb2's valence shell holds 1.52 s and 3.42 p electrons, of which the p orbital along the axis of Vzz holds 1.12 electrons, and the two across it 1.15 each on average. These counts move charge from anions to cations, so they compare only between sites with like neighbours, and to about 0.03 electron. In our tests an imbalance of under 0.2 electron followed the gradient poorly. In a few test crystals an s electron was worth about −19 mm/s of shift, and a p electron +1."]}, "run_times": {"this_property": ["r²SCAN single point with electric field gradients (10 atoms, 1,800 k-points): 29 s on 16 vCPUs (AMD EPYC).", "r²SCAN single point with electric field gradients (10 atoms, 784 k-points): 40 s on 4 vCPUs (AMD EPYC).", "r²SCAN single point (10 atoms, 384 k-points): 49 s on 4 vCPUs (AMD EPYC).", "Together these used 14 vCPU-minutes."]}}